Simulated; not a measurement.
{"formula": "IrAuB", "space_group": "Fddd", "property": "Mössbauer parameters", "of": {"nucleus": "193Ir"}, "method": {"name": "r²SCAN", "program": "dft", "known_error": "These runs use's own PAW data, which differ from the ground state's."}, "notes": ["Spin–orbit coupling is left out, which can move the gradients at and beside Ir and Au. In our tests it moved some heavy elements' by next to nothing, and Bi's in Bi₂Se₃ by over half."], "values": {"sites": {"Ir": {"isomer_shift_mm_per_s": -0.21, "quadrupole_splitting_mm_per_s": 0.83, "Vzz_1e21_V_per_m2": 5.32, "asymmetry": 0.33, "Vzz_axis": "at 55° to its shortest bond (to B)"}}}, "structure": {"origin_choice": 2, "cell": {"a": 6.706, "b": 9.273, "c": 10.244}, "sites": [["Ir", "16g", 0.125, 0.125, 0.4901], ["Au", "16c", 0, 0, 0], ["B", "16f", 0.125, 0.4473, 0.125]], "relaxed_in": "r²SCAN", "starting_structure": "a calculated one from the Alexandria database"}, "ground_state": {"method": "r²SCAN", "program": "dft", "energy_above_hull_meV_per_atom": 79, "magnetic_order": "none"}, "notes_on_the_results": {"notes": ["The parameters are for atoms at rest. Velocities are for the γ ray of 73 keV. The splitting has the sign of eQVzz, for the ground level's tabulated quadrupole moment Q of +751 mb (Stone, IAEA, INDC(NDS)-0833, 2021).", "At Ir, a coarser mesh of k-points changes the quadrupole splitting by 0.04 mm/s.", "By Löwdin's projections in the DFT code, Ir's d orbitals hold 7.89 electrons, and dxy + dx²−y² − (dxz + dyz)/2 − dz² is −0.25, with z along the axis of Vzz. These counts move charge from anions to cations, so they compare only between sites with like neighbours, and to about 0.03 electron. A positive imbalance makes Vzz more positive, but uneven p orbitals, which aren't counted, often outweigh it.", "The isomer shift is against Ir metal, from the density at the nucleus by a straight line that is fitted to the measured shifts of 7 sites. So few sites make the known error itself unsure, and five of them are complex ions, which we calculated in salts of our own choice.", "The remaining notes are on the crystal's structure and ground state.", "The crystal's relaxation began in space group Fdd2 with 12 atoms in the primitive cell, and ended within 0.03 Å of the higher symmetry of space group Fddd."]}, "run_times": {"this_property": ["r²SCAN single point with electric field gradients (12 atoms, 1,215 k-points): 1.9 min on 4 vCPUs (Intel Xeon).", "r²SCAN single point with electric field gradients on a coarser k-mesh as a check (12 atoms, 576 k-points): 56 s on 4 vCPUs (Intel Xeon).", "r²SCAN single point (12 atoms, 576 k-points): 19 s on 16 vCPUs (AMD EPYC).", "Together these used 16 vCPU-minutes."]}}